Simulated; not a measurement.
{"formula": "C20H26O16Zn2", "space_group": "P-1", "property": "spin–orbit splittings at the band edges", "method": {"name": "r²SCAN with spin–orbit coupling", "program": "dft", "known_error": "In our tests on 11 semiconductors with no atom heavier than tellurium, r²SCAN's split-off energies were typically 5% under the measured ones (in Carrier and Wei, arXiv:cond-mat/0403409), while its gaps are usually too narrow, and its spin splittings have had only one test against measurement (Sakano et al., arXiv:1205.3005)."}, "notes": ["The bands, and so the gap, were made self-consistent with spin–orbit coupling, with no atom moved.", "The crystal has an inversion, which with time reversal keeps every level twofold, so no band's spins are split.", "Coordinates of k are in the reciprocal axes of the conventional cell.", "The remaining notes are on the crystal's structure and ground state.", "The gap in r²SCAN+rVV10 is typically 20 to 30% too narrow, by our tests."], "structure": {"cell": {"a": 7.463, "b": 8.517, "c": 9.755, "alpha": 68.81, "beta": 77.68, "gamma": 85.86}, "sites": [["Zn", "2i", 0.0336, 0.1458, 0.1134], ["H", "2i", 0.1035, 0.1258, 0.5595], ["H", "2i", 0.1724, 0.5813, 0.9759], ["H", "2i", 0.2554, 0.5138, 0.6967], ["H", "2i", 0.2828, 0.6057, 0.2282], ["H", "2i", 0.3162, 0.8908, 0.0787], ["H", "2i", 0.2473, 0.8074, 0.5998], ["H", "2i", 0.2969, 0.7385, 0.899], ["H", "2i", 0.2783, 0.887, 0.2434], ["H", "2i", 0.3724, 0.0609, 0.3874], ["H", "2i", 0.4144, 0.0375, 0.6422], ["H", "2i", 0.4362, 0.3056, 0.0259], ["H", "2i", 0.4383, 0.1138, 0.0851], ["H", "2i", 0.466, 0.7094, 0.5866], ["C", "2i", 0.1485, 0.1933, 0.802], ["C", "2i", 0.1599, 0.3063, 0.2595], ["C", "2i", 0.153, 0.2523, 0.5312], ["C", "2i", 0.1825, 0.3083, 0.6419], ["C", "2i", 0.1878, 0.3617, 0.382], ["C", "2i", 0.2413, 0.473, 0.6065], ["C", "2i", 0.2525, 0.5238, 0.3449], ["C", "2i", 0.2772, 0.5801, 0.4571], ["C", "2i", 0.3756, 0.8007, 0.5233], ["C", "2i", 0.4684, 0.9704, 0.4439], ["O", "2i", 0.0816, 0.164, 0.2984], ["O", "2i", 0.1283, 0.2613, 0.8999], ["O", "2i", 0.146, 0.0364, 0.8315], ["O", "2i", 0.1881, 0.6874, 0.8901], ["O", "2i", 0.2151, 0.3968, 0.1248], ["O", "2i", 0.2669, 0.9579, 0.141], ["O", "2i", 0.3362, 0.7421, 0.411], ["O", "2i", 0.479, 0.7884, 0.9644]], "relaxed_in": "r²SCAN+rVV10", "starting_structure": "a measured one from the Crystallography Open Database"}, "values": {"r²SCAN_gap_without_the_coupling_eV": 2.93, "r²SCAN_gap_with_the_coupling_eV": 2.93, "valence_top_at": "zone-boundary point k = (0.5, 0, 0.5)", "conduction_bottom_at": "zone-boundary point k = (0.5, 0.5, 0.5)", "valence_spin_splitting_meV": 0, "valence_spin_splitting_coefficient_α_eV_Å": 0, "conduction_spin_splitting_meV": 0, "conduction_spin_splitting_coefficient_α_eV_Å": 0}, "ground_state": {"method": "r²SCAN+rVV10", "program": "dft", "energy_above_hull_meV_per_atom": 138, "magnetic_order": "none"}, "notes_on_the_results": {"notes": ["Without the coupling, neither edge is a threefold level that lies clear of the other bands, so no split-off energy is given."]}, "run_times": {"this_property": ["r²SCAN single point, 2 runs (64 atoms): 10 s (18 k-points) and 31 s (80 k-points) on 16 vCPUs (AMD EPYC).", "r²SCAN single point with band energies, 2 runs (64 atoms, 18 k-points): 24 s (bands at 69 k-points) and 26 s (bands at 94 k-points) on 16 vCPUs (AMD EPYC).", "r²SCAN+SOC single point with band energies (64 atoms, 18 k-points, with a search for the band edges over many further k-points): 30 s on 16 vCPUs (AMD EPYC).", "Together these used 32 vCPU-minutes."]}}